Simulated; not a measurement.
{"formula": "Cr0.25Zn0.75Pt3", "space_group": "Pm-3m", "property": "random alloy", "of": {"alloy": "Cr1-xZnxPt3", "x": 0.75}, "method": {"name": "r²SCAN on a special quasirandom cell of 64 atoms, at 0 K and without the entropy of mixing", "program": "The DFT code, and icet 4.0 for the arrangement", "known_error": "We have no test on such alloys, and in our tests on eight alloys of two metals, the mixing energy missed the measured or fitted one by 17 meV per atom on average, and by 48 in Cu–Au."}, "notes": ["In our tests on metals, r²SCAN made strong magnets' moments 14% too large on average, and gave moments to many that have no magnetic order, which can also shift a mixing energy.", "The cell holds only 4 Cr atoms, so it is a rough stand-in for a random alloy.", "The distances are means over each shared site's 12 nearest atoms.", "The formation energy is relative to hcp Zn, antiferromagnetic bcc Cr and fcc Pt.", "r²SCAN puts the magnetic metals Cr, Fe and Co too low in energy beside many of their compounds, so one that has been made can seem unstable, most of all where that element is among its competing phases. In our tests, the formation energies of CoSb, Co₂P, Zr₂Co, HfCo₂, FeGe, FeSi and Cr₃Si lay about 0.1 to 0.2 eV per atom above measured ones, but those of Pt's alloys with Cr or Fe (CrPt₃, FePt, FePt₃ and Fe₃Pt) lay about as far below."], "values": {"mixing_energy_meV_per_atom": -9.9, "interaction_parameter_eV_per_shared_site": -0.212, "formation_energy_eV_per_atom": -0.367, "net_spin_moment_μB_per_atom": null, "mean_sizes_of_spin_moments_in_atomic_spheres_μB": {"Cr": 3.0}, "density_g_per_cm3": 18.19, "volume_Å3_per_atom": 14.77, "volume_above_vegards_law_percent": -0.1, "mean_nearest_neighbour_distances_Å": {"Cr–Pt": 2.75, "Zn–Pt": 2.76}}, "structure": {"cell": {"a": 3.895}, "sites": [[{"Cr": 0.25, "Zn": 0.75}, "1a", 0, 0, 0], ["Pt", "3c", 0, 0.5, 0.5]], "relaxed_in": "r²SCAN", "starting_structure": "one between the relaxed CrPt3 and Pt3Zn, both begun in the structure of CrPt3, which is a measured one from the Crystallography Open Database"}, "ground_state": {"method": "r²SCAN", "program": "dft", "energy_above_hull_meV_per_atom": 0}, "notes_on_the_results": {"notes": ["Among measured and predicted phases the hull is of Pt3Zn (Pm-3m) and CrPt6Zn (P4/mmm), and lies 6 meV per atom below the end members in this structure, from which the mixing energy is taken. The alloy lies below that hull.", "The mixing energy takes the end members on the cell's own k-points, and would be −10.0 meV per atom with them on their usual meshes. In our tests on small cells of metals, the k-points left errors of up to 4 meV per atom in the mixing energy.", "The cell's spins were started in the antiferromagnetic order that was found for CrPt3. No other start was tried, so a lower state may exist, and a real alloy's spins may be disordered. The mixing energy is taken from each end member's own lowest state, which for Pt3Zn has no moments.", "The cell's net moment of 0.09 μB per atom doesn't count as a value, since it depends on how this one arrangement shares the atoms between the two directions of spin.", "The structure is the supercell's average, in CrPt3's symmetry, and the atoms lie up to 0.02 Å from its sites. A learned potential took the relaxation's first steps, and DFT finished it."]}, "run_times": {"this_property": ["r²SCAN single point, 8 runs (spin-polarised): from 5 s (4 atoms, 128 k-points) to 39 s (8 atoms, 432 k-points, light settings) on 4 vCPUs (Intel Xeon), summing to 2.7 min.", "r²SCAN single point, 3 runs (16 atoms, spin-polarised): from 14 s (256 k-points, light settings) to 27 s (864 k-points) on 16 vCPUs (AMD EPYC), summing to 56 s.", "r²SCAN relaxation, 2 runs (spin-polarised, 4 steps): 9 s (4 atoms, 686 k-points) and 9 s (8 atoms, 7×7×7 k-mesh) on 4 vCPUs (Intel Xeon).", "r²SCAN relaxation, 2 runs (spin-polarised): 6 s (4 atoms, 3,456 k-points, 4 steps) and 44 s (16 atoms, 196 k-points, 5 steps) on 16 vCPUs (AMD EPYC).", "r²SCAN relaxation (8 atoms, 7×7×7 k-mesh, spin-polarised, 5 steps): 36 s on 16 vCPUs (AMD EPYC).", "r²SCAN single point, 2 runs (8 atoms, 9×9×9 k-mesh, spin-polarised): 15 to 27 s each on 16 vCPUs.", "r²SCAN single point with band energies (16 atoms, 864 k-points, bands at 111 k-points, spin-polarised): 75 s on 16 vCPUs (Intel Xeon).", "r²SCAN single point with density of states (16 atoms, 98 k-points, 784-point k-mesh for the density of states, spin-polarised): 14 s on 16 vCPUs (AMD EPYC).", "r²SCAN+SOC single point with density of states (16 atoms, 98 k-points, 784-point k-mesh for the density of states): 4.4 min on 16 vCPUs (AMD EPYC).", "The learned potential PET-MAD, first guess at the structure, which DFT may not use (4 atoms): 12 s on 4 vCPUs (AMD EPYC).", "r²SCAN single point, 10 runs: from 4 s (4 atoms, 686 k-points, spin-polarised, light settings) to 22 s (8 atoms, 432 k-points, spin-polarised, light settings) on 4 vCPUs, summing to 1.8 min.", "r²SCAN single point, 3 runs: from 27 s (4 atoms, 1,920 k-points) to 19 min (64 atoms, 120 k-points, spin-polarised) on 16 vCPUs (Intel Xeon), summing to 21 min.", "r²SCAN relaxation, 2 runs (4 atoms): 6 s (686 k-points, 4 steps) and 19 s (3,456 k-points, 5 steps) on 4 vCPUs (Intel Xeon).", "r²SCAN relaxation (64 atoms, 60 k-points, spin-polarised, 5 steps): 14 min on 16 vCPUs (Intel Xeon).", "r²SCAN single point with band energies (4 atoms, 686 k-points, bands at 140 k-points): 5 s on 4 vCPUs (AMD EPYC).", "The learned potential PET-OMat, relaxations of the shaken end members, with the choice of their supercell (64 atoms): 16 s on 4 vCPUs (Intel Xeon).", "icet and the learned potential PET-OMat, search for a special quasirandom structure, and its relaxation to start DFT from (64 atoms): 19 s on 4 vCPUs (Intel Xeon).", "Together these used 12 vCPU-hours.", "Of these, the runs added for a random alloy's supercell (methods run: r²SCAN, a learned potential) used 11 vCPU-hours.", "A calculation may also rest on runs that weren't added for it.", "Its runs, timed or not, include those on its pure end members."]}}